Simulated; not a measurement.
{"formula": "NiPdSi", "space_group": "P-62m", "property": "relaxed structure and formation energy", "method": {"name": "r²SCAN", "program": "dft", "known_error": "On alloys and other crystals with few anions or none in our tests, it missed measured formation enthalpies by 0.05 eV per atom and volumes by 1.5% on average."}, "notes": ["A learned potential took the relaxation's first steps, and DFT finished it. No distortion of lower symmetry was looked for, except any that an order of spins or orbitals brings, so the crystal may be unstable against one.", "The hull is built from a list of measured and predicted phases of these elements, in the same method. Most of those were relaxed by a learned potential and then loosely by DFT, which in a few left the potential's cell as it was.", "In our tests the cohesive energies of 22 transition metals missed by 0.4 eV per atom on average, and a compound carries its elements' errors in proportion.", "The states at the Fermi level are averaged over about 0.1 eV.", "A label such as Si1 counts that element's sites, in the structure's order.", "A real form can lie above another if it is made at high pressure or temperature. DFT can also misrank two forms, as r²SCAN puts rutile above anatase, and hcp Co above bcc."], "structure": {"cell": {"a": 6.086, "c": 3.489}, "sites": [["Ni", "3f", 0.2529, 0, 0], ["Pd", "3g", 0.5996, 0, 0.5], ["Si", "1b", 0, 0, 0.5], ["Si", "2c", "1/3", "2/3", 0]], "relaxed_in": "r²SCAN", "before_relaxation": {"source": "a calculated one from the Materials Project", "space_group": "P-62m", "cell": {"a": 6.104, "c": 3.474}, "sites": [["Ni", "3f", 0.2534, 0, 0], ["Pd", "3g", 0.5999, 0, 0.5], ["Si", "1b", 0, 0, 0.5], ["Si", "2c", "1/3", "2/3", 0]]}}, "values": {"formation_energy_eV_per_atom": -0.607, "energy_above_hull_meV_per_atom": 41, "cohesive_energy_eV_per_atom": 5.08, "band_gap_eV": 0.0, "states_at_fermi_level_per_eV_per_atom": 0.23, "unenhanced_sommerfeld_coefficient_mJ_per_K2_per_mol_of_atoms": 0.55, "density_g_per_cm3": 8.6, "volume_Å3_per_atom": 12.43, "magnetic_order": "none", "dimensions_of_bonding": 3, "is_polar": false, "nearest_neighbours_Å": {"Ni–Si": 2.31, "Pd–Si": 2.44}, "neighbours": {"Ni": "4 Si (2 at 2.31 and 2 at 2.33 Å), 2 Ni at 2.67 Å and 6 Pd (2 at 2.74 and 4 at 2.76 Å) [distorted cuboctahedron]", "Pd": "5 Si (1 at 2.44 and 4 at 2.55 Å) and 6 Ni (2 at 2.74 and 4 at 2.76 Å)", "Si1": "6 Ni at 2.33 Å and 3 Pd at 2.44 Å", "Si2": "3 Ni at 2.31 Å and 6 Pd at 2.55 Å"}, "shortest_distances_of_other_pairs_Å": {"Pd–Pd": 3.22, "Si–Si": 3.49}, "lowest_mixture_of_other_formulas": [{"formula": "Ni2Si", "space_group": "Pnma", "share_of_atoms": 0.5, "formation_energy_eV_per_atom": -0.529, "structure_is_from": "the Materials Project"}, {"formula": "Pd2Si", "space_group": "P-62m", "share_of_atoms": 0.5, "formation_energy_eV_per_atom": -0.683, "structure_is_from": "the Materials Project"}], "energy_above_that_mixture_meV_per_atom": -1}, "notes_on_the_results": {"notes": ["The formation energy is relative to ferromagnetic fcc Ni, fcc Pd (ferromagnetic in r²SCAN, unlike the real metal; the moments lower it by about 10 meV per atom) and diamond Si.", "The crystal lies 41 meV per atom above another structure of this formula, one built by analogy with a form of NiPdGe, in space group P4/nmm. That structure has a formation energy of −0.648 eV per atom and 12.6 Å³ per atom, and is listed with 6 atoms in its primitive cell. On its own mesh of k-points, that structure's gap is zero in r²SCAN.", "The relaxed crystal is itself among the listed phases, one from the Materials Project, and the Materials Project or the COD lists a sample in its space group.", "No lower state came from starting with parallel spins.", "Its electrons could fill whole bands, but these overlap the next by at least 1.05 eV."]}, "run_times": {"relaxation_and_ground_state": ["r²SCAN single point, 4 runs (9 atoms): from 7 s (360 k-points, light settings) to 3.3 min (360 k-points, spin-polarised, light settings) on 4 vCPUs, summing to 4.1 min.", "r²SCAN single point (9 atoms, 360 k-points, spin-polarised, light settings): 11 s on 16 vCPUs (Intel Xeon).", "r²SCAN relaxation (9 atoms, 396 k-points, 6 steps): 6 s on one H100 GPU.", "r²SCAN single point with band energies (9 atoms, 539 k-points, bands at 184 k-points): 3 s on one H100 GPU.", "Together these used 19 vCPU-minutes and 9 s of an H100."]}}